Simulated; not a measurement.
{"formula": "PbPuF6", "space_group": "R-3m", "property": "magnetic ordering temperature, exchange couplings and magnons", "method": {"name": "r²SCAN+U (U = 1 eV on Pu) fit to collinear orders' energies, with a classical Monte Carlo", "program": "The DFT code and UppASD 6.0.2", "known_error": "Our tests had too few crystals with such spins to give its error."}, "notes": ["These values belong to the calculated collinear order, which may well not be the real one, and another order would have others.", "The couplings are from the energies of collinear orders, with the relaxed crystal held. 12 runs were made, in cells of up to 32 atoms. The k-meshes have 12 to 36 points.", "The Curie–Weiss temperature is much rougher than an ordering temperature, and can have the wrong sign where couplings compete.", "With the same couplings, quantum spins S would have mean-field and Curie–Weiss temperatures (S + 1)/S times as large as these classical ones.", "With a U the couplings and magnons may still be too strong. Classical spins order too low, which can hide that in the temperature.", "The remaining notes are on the crystal's structure and ground state.", "An order of f orbitals can distort a crystal far more here than it really does.", "r²SCAN+U can choose the wrong magnetic order, or give one to a crystal that really has none."], "caution": "Some of these results are doubtful; see the notes after them.", "values": {"curie_temperature_K": null}, "structure": {"cell": {"a": 6.393, "c": 16.591}, "sites": [["Pb", "3a", 0, 0, 0], ["Pu", "3b", 0, 0, 0.5], ["F", "18h", 0.1556, 0.8444, 0.579]], "relaxed_in": "r²SCAN+U (U = 1 eV on Pu)", "starting_structure": "a calculated one from the Open Quantum Materials Database"}, "ground_state": {"method": "r²SCAN+U", "program": "dft", "energy_above_hull_meV_per_atom": 79, "magnetic_order": "ferromagnetic", "kind_of_order_is_decided_in_this_method": false}, "notes_on_the_results": {"notes": ["Because of the f moments of Pu, none of the figures below is given as a value.", "They are fitted to E = −Σ J e·e over pairs of unit vectors, so a positive J favours parallel spins. There are 3 couplings, out to 9.2 Å, which take in those of longer bonds. The fit misses the energies by 0.00 meV per spin, where those energies span 0.22 meV per spin. The spins are Pu 4.0 μB, by the orders' net moments. Spin–orbit coupling is left out, and the functional describes the f moments of Pu badly, so what follows may be far from the truth. One of the orders lies 0.07 meV per spin below the calculated order.", "The chief couplings in meV, each with the first atom's number of such neighbours: Pu–Pu +0.03 (6 at 6.39 Å), −0.03 (6 at 6.65 Å), +0.02 (6 at 9.22 Å).", "All of one atom's couplings add up to: Pu +0.08 meV.", "Cooled in UppASD, the model ends in another collinear order, 0.07 meV per spin below this order. That gain is 63.7% of the cooled state's energy. In that state the Pu–Pu pairs at 6.65 Å that are parallel in this order have a mean cosine of −1.00, and the Pu–Pu pairs at 9.22 Å that are parallel in this order have a mean cosine of −1.00.", "In a classical Monte Carlo (UppASD) the cooled state orders at 0.58 K, against 0.89 K in mean field. That state isn't the collinear order that was calculated. The order's stiffness depends on distant couplings, which stand in for all longer ones, so the Monte Carlo's figure is rough. The Curie–Weiss temperature is +0.32 K for these classical spins.", "The remaining notes are on the crystal's structure and ground state.", "The crystal's relaxation began in space group Fm-3m with 8 atoms in the primitive cell, and didn't keep that symmetry.", "The ground state's moments on plutonium are the spins alone, without the orbital moments that spin–orbit coupling brings. The real moments on plutonium, and their order, may be quite different, or they may vanish.", "The magnetic order is undecided, since the lowest states are too close to rank with confidence.", "The gap depends on the order: in r²SCAN+U and on the same k-points, another state, with opposed spins and no net moment, has a gap that is 0.20 eV wider."]}, "run_times": {"this_property": ["r²SCAN+U single point, 6 runs (16 atoms, spin-polarised): from 43 s (36 k-points) to 96 s (24 k-points) on 4 vCPUs (Intel Xeon), summing to 6.2 min.", "r²SCAN+U single point, 6 runs (32 atoms, 12 k-points, spin-polarised): 31 to 48 s each on 16 vCPUs (Intel Xeon), summing to 4.0 min.", "UppASD, classical Heisenberg Monte Carlo temperature scan with the model's ground state (1 spin and 9 couplings per cell, supercells of some thousands of spins): 25 s on 16 vCPUs (AMD EPYC).", "Together these used 96 vCPU-minutes."]}}